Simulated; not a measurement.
{"formula": "RbLi2PbF5", "space_group": "P4/mmm", "property": "electric field gradients and quadrupole couplings", "method": {"name": "r²SCAN", "program": "dft", "known_error": "In our tests on 74 crystals, 83 quadrupole couplings of various elements lay typically 10% from the measured ones, and within 25% four times in five, though small ones can be far off."}, "notes": ["The gradients are for atoms at rest. Vzz is the tensor's principal value of largest size. A coupling is the size of eQVzz/h, for the isotope's tabulated quadrupole moment Q (Stone, IAEA, INDC(NDS)-0833, 2021). A site's number counts its element's sites in the structure's order.", "Spin–orbit coupling is left out, which can move the gradients at and beside Pb. In our tests it moved some heavy elements' by next to nothing, and Bi's in Bi₂Se₃ by over half.", "We haven't compared a gradient at Pb with measurement, so the known error doesn't cover it.", "The remaining notes are on the crystal's structure and ground state.", "Without spin–orbit coupling, the gap in r²SCAN of a halide of Tl or Pb is typically about 10% too narrow.", "With spin–orbit coupling a gap in r²SCAN is usually too narrow, so it needn't be nearer the real one than the gap without."], "structure": {"cell": {"a": 4.003, "c": 7.788}, "sites": [["Rb", "1a", 0, 0, 0], ["Li", "2h", 0.5, 0.5, 0.2338], ["Pb", "1b", 0, 0, 0.5], ["F", "1c", 0.5, 0.5, 0], ["F", "4i", 0, 0.5, 0.3001]], "relaxed_in": "r²SCAN", "starting_structure": "a calculated one from the Alexandria database"}, "values": {"sites": {"Rb": {"Vzz_1e21_V_per_m2": 3.56, "asymmetry": 0.0, "isotope": "87Rb", "quadrupole_coupling_size_MHz": 11.5, "highest_NQR_line_MHz": 5.75}, "Li": {"Vzz_1e21_V_per_m2": 0.0}, "Pb": {"Vzz_1e21_V_per_m2": -3.65, "asymmetry": 0.0}, "F1": {"Vzz_1e21_V_per_m2": 1.73, "asymmetry": 0.0}, "F2": {"Vzz_1e21_V_per_m2": -0.32, "asymmetry": 0.58}}}, "ground_state": {"method": "r²SCAN", "program": "dft", "energy_above_hull_meV_per_atom": 18, "magnetic_order": "none"}, "notes_on_the_results": {"notes": ["At Li, Vzz is under 0.005 in size, and is counted as zero."]}, "run_times": {"this_property": ["r²SCAN single point with electric field gradients (9 atoms, 294 k-points): 10 s on 4 vCPUs (Intel Xeon)."]}}